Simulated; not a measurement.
{"formula": "AgBiW2O8", "space_group": "I-4", "property": "lattice thermal conductivity", "of": {"temperature_K": 300}, "method": {"name": "the phonons' Boltzmann equation with three-phonon, four-phonon and isotope scattering, and wave-like tunnelling between branches, on forces from r²SCAN", "program": "The DFT code, phono3py 4.13 and FourPhonon 1.3, with our own scripts for the force constants", "known_error": "In our test of r²SCAN near 300 K on 7 crystals with such strongly damped phonons, it was typically a factor of 1.4 from the measured value, and mostly too low."}, "notes": ["The crystal is taken as perfectly ordered, and any mixing of its elements on one kind of site, as in a solid solution, would usually lower the conductivity, and greatly if their masses differ widely.", "The conductivity is a mean over directions, for the perfect lattice as it is at 0 K, whether or not that survives to this temperature.", "The force constants were fitted to the forces in 118 randomly displaced supercells, with Born charges found by perturbation theory with r²SCAN.", "The strongest bonds set the cubic forces' share, which says little of a loosely held atom.", "The carriers' medians are weighted by the heat that each mode carries, and that of the free path needn't be the product of the other two. These medians follow whichever modes still carry the heat, so more scattering can raise them.", "Branches are counted from the lowest at each wavevector.", "The phonons' mesh has 810 wavevectors, and a listed mode's share of the heat is that of all its equivalent wavevectors together. The modes nearest Γ also stand for the longer waves that the mesh misses, so their shares, and those of the lowest frequencies, depend on the mesh. The four-phonon rates are sampled at random, so the lifetime and share of a mode that is scattered mostly that way can be far off.", "Tunnelling between branches is in the conductivity, and is left out of the shares of the heat and of the medians.", "An element's sites are numbered in the order in which the structure lists them.", "Wavevectors q are in the reciprocal axes of the conventional cell.", "The vibrations are calculated without spin–orbit coupling, which can shift them with such heavy atoms.", "The remaining notes are on the crystal's structure and ground state.", "r²SCAN puts Cu's and Ag's filled d levels too high, so such a compound's gap is typically 0.8 to 1.5 eV too narrow, and can close.", "With spin–orbit coupling a gap in r²SCAN is usually too narrow, so it needn't be nearer the real one than the gap without."], "caution": "Some of these results are doubtful; see the notes after them.", "values": {"conductivity_W_per_m_K": 1.1, "conductivity_by_axis_W_per_m_K": {"a": 1.1, "b": 1.1, "c": 1.0}, "isotopically_pure_conductivity_W_per_m_K": 1.1, "conductivity_in_100_nm_grains_W_per_m_K": 1.0, "conductivity_by_axis_within_one_100_nm_grain_W_per_m_K": {"a": 1.1, "b": 1.1, "c": 0.98}, "frequency_below_which_heat_is_carried_in_100_nm_grains_cm-1": {"50%": 51, "90%": 311}, "percent_of_heat_by_the_lowest_three_branches_in_100_nm_grains": 52, "lattice_thermal_diffusivity_mm2_per_s": 0.45, "isochoric_heat_capacity_MJ_per_m3_K": 2.4, "heat_carriers": {"median_free_path_nm": 1.9, "median_speed_km_per_s": 1.7, "median_lifetime_ps": 1.5, "percent_of_heat_capacity_that_carries_half_the_heat": 2.9}, "frequency_below_which_heat_is_carried_cm-1": {"50%": 46, "90%": 306}, "percent_of_heat_by_frequency_cm-1": {"0 to 50": 53, "50 to 100": 15, "100 to 150": 4, "150 to 200": 5, "200 to 250": 7, "250 to 300": 6, "300 to 350": 4, "350 to 400": 4, "over 400": 3}, "percent_of_heat_by_branch": {"1": 18, "2": 24, "3": 14, "4": 2, "5": 3, "6": 3, "7 to 36": 37}, "modes_that_carry_the_most_heat": [{"branch": 3, "at": "q = (1/9, 0, 0)", "equivalent_wavevectors": 4, "frequency_cm-1": 28, "speed_km_per_s": 4.0, "lifetime_ps": 5.3, "percent_of_heat": 3.6}, {"branch": 3, "at": "q = (1/9, 0, 1/5)", "equivalent_wavevectors": 8, "frequency_cm-1": 34, "speed_km_per_s": 3.5, "lifetime_ps": 3.7, "percent_of_heat": 3.0}, {"branch": 2, "at": "q = (1/9, 0, 0)", "equivalent_wavevectors": 4, "frequency_cm-1": 14, "speed_km_per_s": 2.6, "lifetime_ps": 9.3, "percent_of_heat": 2.6}, {"branch": 2, "at": "q = (1/9, 0, 1/5)", "equivalent_wavevectors": 8, "frequency_cm-1": 19, "speed_km_per_s": 2.1, "lifetime_ps": 7.8, "percent_of_heat": 2.2}, {"branch": 3, "at": "q = (0, 0, 1/5)", "equivalent_wavevectors": 2, "frequency_cm-1": 21, "speed_km_per_s": 3.6, "lifetime_ps": 10, "percent_of_heat": 2.2}, {"branch": 2, "at": "q = (1/9, 1/9, 0)", "equivalent_wavevectors": 4, "frequency_cm-1": 18, "speed_km_per_s": 2.4, "lifetime_ps": 10, "percent_of_heat": 2.1}, {"branch": 1, "at": "q = (1/9, 0, 1/5)", "equivalent_wavevectors": 8, "frequency_cm-1": 15, "speed_km_per_s": 1.7, "lifetime_ps": 9.6, "percent_of_heat": 1.9}, {"branch": 1, "at": "q = (1/9, 0, 0)", "equivalent_wavevectors": 4, "frequency_cm-1": 12, "speed_km_per_s": 1.7, "lifetime_ps": 15, "percent_of_heat": 1.7}], "heat_capacity_weighted_anharmonic_linewidth_percent_of_frequency": 7.4, "cubic_forces_at_classical_thermal_displacements_percent_of_harmonic": 15, "four_phonon_percent_of_heat_carrying_phonons_scattering": 16, "tunnelling_percent_of_conductivity": 45}, "structure": {"cell": {"a": 5.311, "c": 11.467}, "sites": [["Ag", "2a", 0, 0, 0], ["Bi", "2c", 0, 0.5, 0.25], ["W", "2b", 0, 0, 0.5], ["W", "2d", 0, 0.5, 0.75], ["O", "8g", 0.1457, 0.237, 0.4116], ["O", "8g", 0.1592, 0.7371, 0.8331]], "relaxed_in": "r²SCAN", "starting_structure": "a calculated one from the Open Quantum Materials Database"}, "ground_state": {"method": "r²SCAN", "program": "dft", "energy_above_hull_meV_per_atom": 11, "magnetic_order": "none"}, "notes_on_the_results": {"notes": ["The conductivity would be 12% higher without four-phonon scattering, and unchanged in the relaxation-time approximation.", "Our own correction for the longest sound waves, which phono3py's mesh samples poorly, gives 6% of the conductivity.", "The grains' walls are taken to scatter every phonon. The conductivity in grains includes 0.49 W/(m K) of tunnelling, which was calculated again with the walls' scattering added to the modes' widths. The values by axis within one grain include tunnelling.", "Tunnelling isn't calculated again for the mean values without four-phonon scattering and with one isotope of each element, but is held at 0.49 W/(m K).", "By the fitted force constants, the lowest optical mode at Γ is 56 cm⁻¹, moving the atoms mostly along c, with 53% of its kinetic energy on W (49% on W1), 24% on Bi and 17% on O (15% on O1); and the lowest mode of the waves that double the cell, at the zone-boundary point q = (0, 0, 1), is 32 cm⁻¹, moving the atoms mostly perpendicular to c, with 44% of its kinetic energy on W (29% on W2 and 14% on W1), 37% on Bi and 17% on O (10% on O2). Under 40 cm⁻¹ the fit can be off by tens of cm⁻¹, and can hide a weak instability. A mode can be low because its atoms are heavy, so these shares needn't show which atom is held most loosely.", "At 300 K its phonons are strongly damped. Heat then also shifts their frequencies, which is left out, and can change the value by a third or more.", "A separate calculation of its harmonic spectrum, by frozen waves, found no imaginary mode at its own wavevectors.", "The remaining notes are on the crystal's structure and ground state.", "The crystal lies 11 meV per atom above another structure of this formula, one from the Materials Project in space group C2/m."]}, "run_times": {"this_property": ["Drawing of randomly displaced supercells: 2 s on 4 vCPUs (AMD EPYC).", "r²SCAN single point, 102 runs: from 9 s (36 atoms, 4 k-points) to 26 s (48 atoms, 2×2×2 k-mesh) on 4 vCPUs (AMD EPYC), summing to 30 min.", "r²SCAN single point, 20 runs: from 7 s (60 atoms, 6 k-points) to 22 s (60 atoms, 12 k-points) on 16 vCPUs, summing to 3.7 min.", "r²SCAN DFPT permittivity and Born charges with their ground state (12 atoms, 5×5×5 k-mesh, further k-points of its own for the field's response): 11 s on 16 vCPUs (Intel Xeon).", "phono3py and FourPhonon, phonon Boltzmann transport with three-phonon scattering and randomly sampled four-phonon processes, after a fit of force constants to given forces (12 atoms, 810 three-phonon q-points): 3.3 min on 16 vCPUs (AMD EPYC).", "Together these used 3.9 vCPU-hours."]}}